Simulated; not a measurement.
{"material": "amorphous Ti₀.₆Ta₀.₄O₂.₂ on GaN", "family": "amorphous insulators on GaN and silicon carbide", "design": {"channel": "GaN", "host": "Ti", "guest": "Ta", "share": 0.4, "nitrogen": 0}, "what": "one periodic stack of amorphous Ti₀.₆Ta₀.₄O₂.₂ and GaN(0001), with two interfaces", "formula": "Ga120Ta14Ti21H18N120O86", "method": "Quenched from the melt with the learned potential PET-MAD, and partly relaxed in r²SCAN with the channel's inner planes held. The barriers use this stack's line-up, HSE06 edges for the channel, and dielectric-dependent PBE0 edges for the vibrating glass. The channel is two mirrored halves, whose backs are capped with hydrogen and face each other across a gap.", "check_against_measurements": {"summary": "Barriers for holes were compared with 18 photoemission values from three groups, mostly of simple oxides on GaN. A change of insulator within one group's values was 0.63 eV off, against 1.03 eV for predicting no change, but among the metal oxides alone it was hardly better than predicting no change. Barriers for electrons failed the same check (1.6 eV off, no better than no change), and oxynitrides, the interface's own dipole and the other properties are unchecked.", "properties": {"barrier for holes": {"bar": "missed, with an error in a change of 0.63 eV, where 0.5 was allowed and predicting no change gives 1.03", "least_change_taken_as_resolved": "0.65 eV"}}, "failed": {"barrier for electrons": "an error in a change of 1.63 eV, against a bar of 0.50 and 1.60 for predicting no change"}}, "known_limit": "Against 12 measured cases on GaN and SiC, ten of this method's conduction edges were within about 0.8 eV, as often high as low. MgO's was about 3 eV too low, and that of an oxide of Al and Ti 1.5 eV too high. So a change in the barrier for electrons between insulators was no better than predicting none.", "caveats": ["By our own rule, a cell is partly crystallised if its cations' strongest Bragg peak is over half a perfect crystal's. Glassy ones have 0.15 to 0.4 of it, and some lie between.", "The hybrid's gaps of these glasses can miss those of real films by about 2 eV either way. Silica's is 9.9 eV against a measured 8.9 (Afanas'ev and Stesmans, 2000), and MgO's barriers on GaN are 2.3 eV for holes and 0.1 for electrons, against a measured 1.2 and 2.8 (Supardan and colleagues, 2019)."], "against_photoemission": "This very pair wasn't compared. In the check's TiO₂ on GaN, the insulator's conduction edge over the channel's valence edge is 0.53 eV above one group's measured value, and the barrier for holes is 0.34 eV above one group's measured value. This design may miss by another amount.", "quench_ps": 14.1, "partly_crystallised": false, "strongest_bragg_peak_of_the_cations": 0.288, "barriers_ev": {"electrons": 0.837, "holes": 0.987}, "r2scan_gap_at_one_k_point_ev": 2.252, "largest_force_left_ev_angstrom": 0.099, "structure_from_learned_potential": {"lattice_angstrom": [[9.567, 5.524, 0.0], [-9.567, 5.524, 0.0], [0.0, 0.0, 46.331]], "sites_fractional": [["Ga", 0.9954, 0.5024, 0.6054], ["Ga", 0.1616, 0.8345, 0.6058], ["Ga", 0.9953, 0.0036, 0.6041], ["Ga", 0.1639, 0.3352, 0.6057], ["Ga", 0.326, 0.6659, 0.6046], ["Ga", 0.3268, 0.1687, 0.6082], ["Ga", 0.5011, 0.5032, 0.6044], ["Ga", 0.6613, 0.8354, 0.607], ["Ga", 0.4964, 0.0017, 0.6052], ["Ga", 0.6652, 0.3369, 0.6052], ["Ga", 0.8312, 0.6678, 0.6059], ["Ga", 0.8275, 0.1673, 0.6045], ["N", 0.1603, 0.669, 0.591], ["N", 0.3288, 0.0028, 0.5932], ["N", 0.1645, 0.1699, 0.5916], ["N", 0.3322, 0.4999, 0.5919], ["N", 0.4938, 0.8325, 0.5919], ["N", 0.4952, 0.3316, 0.5924], ["N", 0.6674, 0.673, 0.5919], ["N", 0.8261, 0.0004, 0.5912], ["N", 0.6627, 0.1693, 0.5913], ["N", 0.8308, 0.503, 0.591], ["N", 0.9956, 0.8361, 0.5919], ["N", 0.9966, 0.3346, 0.5917], ["Ga", 0.1655, 0.667, 0.5494], ["Ga", 0.3326, 0.0007, 0.5504], ["Ga", 0.1672, 0.1675, 0.5497], ["Ga", 0.3331, 0.4996, 0.5496], ["Ga", 0.4996, 0.8332, 0.5498], ["Ga", 0.499, 0.3323, 0.55], ["Ga", 0.6675, 0.6683, 0.5498], ["Ga", 0.8319, 0.9996, 0.5495], ["Ga", 0.6663, 0.1672, 0.5494], ["Ga", 0.8333, 0.5005, 0.5494], ["Ga", 0.9993, 0.8333, 0.5498], ["Ga", 0.9997, 0.3335, 0.5497], ["N", 0.0, 0.5, 0.5357], ["N", 0.1667, 0.8333, 0.5357], ["N", 0.0, 0.0, 0.5357], ["N", 0.1667, 0.3333, 0.5357], ["N", 0.3333, 0.6667, 0.5357], ["N", 0.3333, 0.1667, 0.5357], ["N", 0.5, 0.5, 0.5357], ["N", 0.6667, 0.8333, 0.5357], ["N", 0.5, 0.0, 0.5357], ["N", 0.6667, 0.3333, 0.5357], ["N", 0.8333, 0.6667, 0.5357], ["N", 0.8333, 0.1667, 0.5357], ["Ga", 0.0, 0.5, 0.4935], ["Ga", 0.1667, 0.8333, 0.4935], ["Ga", 0.0, 0.0, 0.4935], ["Ga", 0.1667, 0.3333, 0.4935], ["Ga", 0.3333, 0.6667, 0.4935], ["Ga", 0.3333, 0.1667, 0.4935], ["Ga", 0.5, 0.5, 0.4935], ["Ga", 0.6667, 0.8333, 0.4935], ["Ga", 0.5, 0.0, 0.4935], ["Ga", 0.6667, 0.3333, 0.4935], ["Ga", 0.8333, 0.6667, 0.4935], ["Ga", 0.8333, 0.1667, 0.4935], ["N", 0.1667, 0.6667, 0.4797], ["N", 0.3333, 1.0, 0.4797], ["N", 0.1667, 0.1667, 0.4797], ["N", 0.3333, 0.5, 0.4797], ["N", 0.5, 0.8333, 0.4797], ["N", 0.5, 0.3333, 0.4797], ["N", 0.6667, 0.6667, 0.4797], ["N", 0.8333, 1.0, 0.4797], ["N", 0.6667, 0.1667, 0.4797], ["N", 0.8333, 0.5, 0.4797], ["N", 0.0, 0.8333, 0.4797], ["N", 1.0, 0.3333, 0.4797], ["Ga", 0.1667, 0.6667, 0.4374], ["Ga", 0.3333, 1.0, 0.4374], ["Ga", 0.1667, 0.1667, 0.4374], ["Ga", 0.3333, 0.5, 0.4374], ["Ga", 0.5, 0.8333, 0.4374], ["Ga", 0.5, 0.3333, 0.4374], ["Ga", 0.6667, 0.6667, 0.4374], ["Ga", 0.8333, 1.0, 0.4374], ["Ga", 0.6667, 0.1667, 0.4374], ["Ga", 0.8333, 0.5, 0.4374], ["Ga", 0.0, 0.8333, 0.4374], ["Ga", 1.0, 0.3333, 0.4374], ["N", 0.0, 0.5, 0.4236], ["N", 0.1667, 0.8333, 0.4236], ["N", 0.0, 0.0, 0.4236], ["N", 0.1667, 0.3333, 0.4236], ["N", 0.3333, 0.6667, 0.4236], ["N", 0.3333, 0.1667, 0.4236], ["N", 0.5, 0.5, 0.4236], ["N", 0.6667, 0.8333, 0.4236], ["N", 0.5, 0.0, 0.4236], ["N", 0.6667, 0.3333, 0.4236], ["N", 0.8333, 0.6667, 0.4236], ["N", 0.8333, 0.1667, 0.4236], ["Ga", 0.0, 0.5, 0.3814], ["Ga", 0.1667, 0.8333, 0.3814], ["Ga", 0.0, 0.0, 0.3814], ["Ga", 0.1667, 0.3333, 0.3814], ["Ga", 0.3333, 0.6667, 0.3814], ["Ga", 0.3333, 0.1667, 0.3814], ["Ga", 0.5, 0.5, 0.3814], ["Ga", 0.6667, 0.8333, 0.3814], ["Ga", 0.5, 0.0, 0.3814], ["Ga", 0.6667, 0.3333, 0.3814], ["Ga", 0.8333, 0.6667, 0.3814], ["Ga", 0.8333, 0.1667, 0.3814], ["N", 0.1667, 0.6667, 0.3676], ["N", 0.3333, 1.0, 0.3676], ["N", 0.1667, 0.1667, 0.3676], ["N", 0.3333, 0.5, 0.3676], ["N", 0.5, 0.8333, 0.3676], ["N", 0.5, 0.3333, 0.3676], ["N", 0.6667, 0.6667, 0.3676], ["N", 0.8333, 1.0, 0.3676], ["N", 0.6667, 0.1667, 0.3676], ["N", 0.8333, 0.5, 0.3676], ["N", 0.0, 0.8333, 0.3676], ["N", 1.0, 0.3333, 0.3676], ["H", 0.3333, 1.0, 0.3455], ["H", 0.1667, 0.1667, 0.3455], ["H", 0.3333, 0.5, 0.3455], ["H", 0.5, 0.8333, 0.3455], ["H", 0.6667, 0.6667, 0.3455], ["H", 0.6667, 0.1667, 0.3455], ["H", 0.8333, 0.5, 0.3455], ["H", 0.0, 0.8333, 0.3455], ["H", 1.0, 0.3333, 0.3455], ["Ga", 0.0003, 0.5029, 0.9996], ["Ga", 0.1635, 0.8331, 0.0011], ["Ga", 0.9981, 0.0029, 0.0008], ["Ga", 0.1658, 0.3342, 1.0], ["Ga", 0.333, 0.6672, 0.9981], ["Ga", 0.3289, 0.1623, 0.0015], ["Ga", 0.4983, 0.4984, 0.0008], ["Ga", 0.6637, 0.8315, 0.0008], ["Ga", 0.4979, 0.9956, 0.0018], ["Ga", 0.6684, 0.3319, 0.0], ["Ga", 0.8297, 0.6679, 0.0005], ["Ga", 0.8317, 0.1672, 0.9993], ["N", 0.1676, 0.6672, 0.0133], ["N", 0.3318, 0.9966, 0.0148], ["N", 0.1649, 0.169, 0.0148], ["N", 0.3324, 0.5006, 0.0132], ["N", 0.497, 0.8274, 0.0149], ["N", 0.4995, 0.3307, 0.0129], ["N", 0.6646, 0.6655, 0.0144], ["N", 0.8293, 0.9998, 0.0136], ["N", 0.665, 0.164, 0.0141], ["N", 0.8335, 0.5029, 0.0137], ["N", 0.9958, 0.8347, 0.0143], ["N", 0.9985, 0.3354, 0.0136], ["Ga", 0.1673, 0.6665, 0.0557], ["Ga", 0.3332, 0.9993, 0.0565], ["Ga", 0.1663, 0.1673, 0.0564], ["Ga", 0.333, 0.5005, 0.0556], ["Ga", 0.4992, 0.8317, 0.0563], ["Ga", 0.5003, 0.333, 0.0558], ["Ga", 0.6668, 0.6668, 0.0563], ["Ga", 0.8327, 0.0002, 0.0559], ["Ga", 0.667, 0.1663, 0.0561], ["Ga", 0.8338, 0.5006, 0.0559], ["Ga", 0.9993, 0.8336, 0.0562], ["Ga", 0.9998, 0.3337, 0.0557], ["N", 0.0, 0.5, 0.0699], ["N", 0.1667, 0.8333, 0.0699], ["N", 0.0, 0.0, 0.0699], ["N", 0.1667, 0.3333, 0.0699], ["N", 0.3333, 0.6667, 0.0699], ["N", 0.3333, 0.1667, 0.0699], ["N", 0.5, 0.5, 0.0699], ["N", 0.6667, 0.8333, 0.0699], ["N", 0.5, 0.0, 0.0699], ["N", 0.6667, 0.3333, 0.0699], ["N", 0.8333, 0.6667, 0.0699], ["N", 0.8333, 0.1667, 0.0699], ["Ga", 0.0, 0.5, 0.1121], ["Ga", 0.1667, 0.8333, 0.1121], ["Ga", 0.0, 0.0, 0.1121], ["Ga", 0.1667, 0.3333, 0.1121], ["Ga", 0.3333, 0.6667, 0.1121], ["Ga", 0.3333, 0.1667, 0.1121], ["Ga", 0.5, 0.5, 0.1121], ["Ga", 0.6667, 0.8333, 0.1121], ["Ga", 0.5, 0.0, 0.1121], ["Ga", 0.6667, 0.3333, 0.1121], ["Ga", 0.8333, 0.6667, 0.1121], ["Ga", 0.8333, 0.1667, 0.1121], ["N", 0.1667, 0.6667, 0.1259], ["N", 0.3333, 1.0, 0.1259], ["N", 0.1667, 0.1667, 0.1259], ["N", 0.3333, 0.5, 0.1259], ["N", 0.5, 0.8333, 0.1259], ["N", 0.5, 0.3333, 0.1259], ["N", 0.6667, 0.6667, 0.1259], ["N", 0.8333, 1.0, 0.1259], ["N", 0.6667, 0.1667, 0.1259], ["N", 0.8333, 0.5, 0.1259], ["N", 0.0, 0.8333, 0.1259], ["N", 1.0, 0.3333, 0.1259], ["Ga", 0.1667, 0.6667, 0.1682], ["Ga", 0.3333, 1.0, 0.1682], ["Ga", 0.1667, 0.1667, 0.1682], ["Ga", 0.3333, 0.5, 0.1682], ["Ga", 0.5, 0.8333, 0.1682], ["Ga", 0.5, 0.3333, 0.1682], ["Ga", 0.6667, 0.6667, 0.1682], ["Ga", 0.8333, 1.0, 0.1682], ["Ga", 0.6667, 0.1667, 0.1682], ["Ga", 0.8333, 0.5, 0.1682], ["Ga", 0.0, 0.8333, 0.1682], ["Ga", 1.0, 0.3333, 0.1682], ["N", 0.0, 0.5, 0.182], ["N", 0.1667, 0.8333, 0.182], ["N", 0.0, 0.0, 0.182], ["N", 0.1667, 0.3333, 0.182], ["N", 0.3333, 0.6667, 0.182], ["N", 0.3333, 0.1667, 0.182], ["N", 0.5, 0.5, 0.182], ["N", 0.6667, 0.8333, 0.182], ["N", 0.5, 0.0, 0.182], ["N", 0.6667, 0.3333, 0.182], ["N", 0.8333, 0.6667, 0.182], ["N", 0.8333, 0.1667, 0.182], ["Ga", 0.0, 0.5, 0.2242], ["Ga", 0.1667, 0.8333, 0.2242], ["Ga", 0.0, 0.0, 0.2242], ["Ga", 0.1667, 0.3333, 0.2242], ["Ga", 0.3333, 0.6667, 0.2242], ["Ga", 0.3333, 0.1667, 0.2242], ["Ga", 0.5, 0.5, 0.2242], ["Ga", 0.6667, 0.8333, 0.2242], ["Ga", 0.5, 0.0, 0.2242], ["Ga", 0.6667, 0.3333, 0.2242], ["Ga", 0.8333, 0.6667, 0.2242], ["Ga", 0.8333, 0.1667, 0.2242], ["N", 0.1667, 0.6667, 0.238], ["N", 0.3333, 1.0, 0.238], ["N", 0.1667, 0.1667, 0.238], ["N", 0.3333, 0.5, 0.238], ["N", 0.5, 0.8333, 0.238], ["N", 0.5, 0.3333, 0.238], ["N", 0.6667, 0.6667, 0.238], ["N", 0.8333, 1.0, 0.238], ["N", 0.6667, 0.1667, 0.238], ["N", 0.8333, 0.5, 0.238], ["N", 0.0, 0.8333, 0.238], ["N", 1.0, 0.3333, 0.238], ["H", 0.3333, 1.0, 0.2601], ["H", 0.1667, 0.1667, 0.2601], ["H", 0.3333, 0.5, 0.2601], ["H", 0.5, 0.8333, 0.2601], ["H", 0.6667, 0.6667, 0.2601], ["H", 0.6667, 0.1667, 0.2601], ["H", 0.8333, 0.5, 0.2601], ["H", 0.0, 0.8333, 0.2601], ["H", 1.0, 0.3333, 0.2601], ["O", 0.5167, 0.5133, 0.961], ["Ta", 0.0174, 0.1813, 0.9355], ["O", 0.6292, 0.0256, 0.7529], ["O", 0.9246, 0.0224, 0.825], ["O", 0.6961, 0.364, 0.6445], ["O", 0.2023, 0.1314, 0.8174], ["O", 0.8281, 0.029, 0.6908], ["O", 0.7144, 0.3278, 0.9622], ["O", 0.019, 0.925, 0.8642], ["O", 0.788, 0.2551, 0.7991], ["O", 0.3001, 0.175, 0.6476], ["O", 0.8129, 0.6693, 0.959], ["Ti", 0.2268, 0.2824, 0.8361], ["Ti", 0.9484, 0.0412, 0.8674], ["O", 0.5993, 0.6858, 0.8533], ["O", 0.1473, 0.7783, 0.8353], ["O", 0.0279, 0.511, 0.8515], ["O", 0.0336, 0.8674, 0.801], ["Ta", 0.6584, 0.5193, 0.6721], ["Ta", 0.8596, 0.3957, 0.8327], ["O", 0.5167, 0.3344, 0.6843], ["Ti", 0.1606, 0.9319, 0.7381], ["O", 0.6214, 0.234, 0.7429], ["Ti", 0.9225, 0.9527, 0.7846], ["O", 0.646, 0.8078, 0.9603], ["O", 0.8604, 0.2336, 0.8483], ["Ti", 0.8996, 0.5664, 0.7308], ["Ti", 0.3707, 0.5299, 0.7206], ["Ta", 0.6974, 0.6987, 0.7307], ["O", 0.613, 0.9314, 0.8136], ["O", 0.2652, 0.5643, 0.6969], ["O", 0.1785, 0.3813, 0.8119], ["Ta", 0.5029, 0.0463, 0.7298], ["O", 0.8579, 0.075, 0.7824], ["O", 0.8372, 0.6555, 0.6465], ["O", 0.7544, 0.2627, 0.9048], ["O", 0.5723, 0.9688, 0.9096], ["O", 0.5424, 0.7045, 0.9132], ["O", 0.337, 0.0847, 0.7105], ["Ti", 0.9429, 0.071, 0.7233], ["O", 0.0073, 0.5218, 0.9589], ["O", 0.3103, 0.0588, 0.8548], ["O", 0.6082, 0.5238, 0.9027], ["O", 0.8131, 0.1646, 0.6455], ["Ta", 0.6341, 0.9884, 0.6696], ["O", 0.7278, 0.408, 0.8558], ["O", 0.3333, 0.9502, 0.7516], ["O", 0.9029, 0.5472, 0.8053], ["O", 0.3495, 0.8523, 0.8734], ["O", 0.3054, 0.4811, 0.909], ["Ta", 0.1664, 0.9928, 0.9362], ["Ta", 0.2035, 0.6717, 0.8661], ["O", 0.3047, 0.9853, 0.9158], ["Ti", 0.0575, 0.7041, 0.7956], ["O", 0.0451, 0.7426, 0.7527], ["O", 0.6763, 0.1689, 0.6913], ["Ta", 0.4232, 0.0477, 0.8815], ["Ti", 0.2566, 0.5308, 0.788], ["O", 0.1395, 0.3342, 0.6462], ["O", 0.0023, 0.0297, 0.9613], ["O", 0.8825, 0.0828, 0.9047], ["O", 0.1806, 0.6424, 0.7912], ["Ti", 0.1934, 0.5101, 0.9315], ["O", 0.2709, 0.6229, 0.6418], ["Ti", 0.793, 0.0873, 0.8198], ["O", 0.9784, 0.3345, 0.6858], ["Ti", 0.7143, 0.0868, 0.8861], ["O", 0.7515, 0.5846, 0.7489], ["Ta", 0.6046, 0.7606, 0.8165], ["Ta", 0.3249, 0.2163, 0.6873], ["O", 0.4404, 0.6283, 0.8008], ["Ti", 0.6352, 0.639, 0.938], ["Ti", 0.9882, 0.1622, 0.6655], ["O", 0.1629, 0.3431, 0.9599], ["O", 0.5095, 0.2407, 0.8979], ["O", 0.8163, 0.6964, 0.6969], ["O", 0.0078, 0.8176, 0.9163], ["O", 0.9818, 0.4844, 0.6454], ["O", 0.3347, 0.6669, 0.9567], ["O", 0.1311, 0.8242, 0.6452], ["O", 0.2542, 0.476, 0.7526], ["O", 0.7537, 0.7827, 0.7942], ["O", 0.6491, 0.8559, 0.6464], ["Ti", 0.9641, 0.6725, 0.9381], ["O", 0.5167, 0.0113, 0.6444], ["O", 0.0224, 0.3524, 0.9196], ["Ti", 0.1481, 0.4959, 0.6656], ["O", 0.078, 0.9008, 0.7023], ["O", 0.0393, 0.6396, 0.6969], ["O", 0.7538, 0.98, 0.8599], ["O", 0.3269, 0.6069, 0.8601], ["O", 0.0739, 0.0255, 0.7536], ["O", 0.5262, 0.6659, 0.7447], ["Ti", 0.7719, 0.2186, 0.7581], ["Ti", 0.1382, 0.9522, 0.8352], ["O", 0.5927, 0.1013, 0.8612], ["O", 0.1605, 0.6302, 0.9057], ["O", 0.0955, 0.2153, 0.8635], ["O", 0.3933, 0.3957, 0.8576], ["O", 0.8434, 0.5096, 0.9173], ["O", 0.2873, 0.1146, 0.964], ["O", 0.9861, 0.0339, 0.6428], ["O", 0.8923, 0.4274, 0.7482], ["O", 0.4994, 0.9532, 0.9639], ["O", 0.3268, 0.3551, 0.7115], ["Ta", 0.0016, 0.7544, 0.6749], ["O", 0.909, 0.1987, 0.7368], ["Ti", 0.5118, 0.8363, 0.9399], ["Ti", 0.6754, 0.3899, 0.894], ["Ti", 0.8508, 0.3497, 0.9385], ["O", 0.0959, 0.1532, 0.6958], ["O", 0.5065, 0.9147, 0.7011], ["O", 0.1182, 0.8209, 0.9624], ["O", 0.8223, 0.8889, 0.7412], ["Ta", 0.8149, 0.3316, 0.6718], ["O", 0.5652, 0.5861, 0.6986], ["Ta", 0.459, 0.5562, 0.8805], ["O", 0.1379, 0.129, 0.9156], ["O", 0.7851, 0.4541, 0.696], ["O", 0.5476, 0.5207, 0.6427], ["O", 0.8644, 0.19, 0.9595]]}, "structure_after_r2scan": {"lattice_angstrom": [[9.567, 5.524, 0.0], [-9.567, 5.524, 0.0], [0.0, 0.0, 46.331]], "sites_fractional": [["Ga", 0.9976, 0.5007, 0.6055], ["Ga", 0.1644, 0.8337, 0.6057], ["Ga", 0.9979, 0.0031, 0.6038], ["Ga", 0.1666, 0.3344, 0.6054], ["Ga", 0.3282, 0.6651, 0.6048], ["Ga", 0.3297, 0.1682, 0.608], ["Ga", 0.5044, 0.503, 0.6044], ["Ga", 0.6644, 0.8342, 0.6064], ["Ga", 0.4994, 0.0005, 0.6052], ["Ga", 0.6682, 0.3361, 0.6049], ["Ga", 0.8347, 0.6673, 0.6059], ["Ga", 0.8306, 0.1665, 0.6044], ["N", 0.1625, 0.6677, 0.5911], ["N", 0.3319, 0.0022, 0.5932], ["N", 0.1675, 0.1693, 0.5915], ["N", 0.3351, 0.4997, 0.592], ["N", 0.4962, 0.8313, 0.5919], ["N", 0.4982, 0.3314, 0.5924], ["N", 0.6708, 0.6721, 0.5917], ["N", 0.8289, 0.0, 0.5911], ["N", 0.6654, 0.1683, 0.5913], ["N", 0.8335, 0.5026, 0.5909], ["N", 0.9986, 0.8357, 0.5919], ["N", 0.9991, 0.3337, 0.5916], ["Ga", 0.1657, 0.6668, 0.5495], ["Ga", 0.3331, 0.0007, 0.5504], ["Ga", 0.1676, 0.1675, 0.5497], ["Ga", 0.3335, 0.4997, 0.5497], ["Ga", 0.4998, 0.833, 0.5498], ["Ga", 0.4994, 0.3323, 0.5501], ["Ga", 0.668, 0.6682, 0.5497], ["Ga", 0.8323, 0.9997, 0.5494], ["Ga", 0.6666, 0.1671, 0.5494], ["Ga", 0.8337, 0.5006, 0.5494], ["Ga", 0.9995, 0.8332, 0.5497], ["Ga", 1.0, 0.3335, 0.5496], ["N", 0.0, 0.5, 0.5357], ["N", 0.1667, 0.8333, 0.5357], ["N", 0.0, 0.0, 0.5357], ["N", 0.1667, 0.3333, 0.5357], ["N", 0.3333, 0.6667, 0.5357], ["N", 0.3333, 0.1667, 0.5357], ["N", 0.5, 0.5, 0.5357], ["N", 0.6667, 0.8333, 0.5357], ["N", 0.5, 0.0, 0.5357], ["N", 0.6667, 0.3333, 0.5357], ["N", 0.8333, 0.6667, 0.5357], ["N", 0.8333, 0.1667, 0.5357], ["Ga", 0.0, 0.5, 0.4935], ["Ga", 0.1667, 0.8333, 0.4935], ["Ga", 0.0, 0.0, 0.4935], ["Ga", 0.1667, 0.3333, 0.4935], ["Ga", 0.3333, 0.6667, 0.4935], ["Ga", 0.3333, 0.1667, 0.4935], ["Ga", 0.5, 0.5, 0.4935], ["Ga", 0.6667, 0.8333, 0.4935], ["Ga", 0.5, 0.0, 0.4935], ["Ga", 0.6667, 0.3333, 0.4935], ["Ga", 0.8333, 0.6667, 0.4935], ["Ga", 0.8333, 0.1667, 0.4935], ["N", 0.1667, 0.6667, 0.4797], ["N", 0.3333, 1.0, 0.4797], ["N", 0.1667, 0.1667, 0.4797], ["N", 0.3333, 0.5, 0.4797], ["N", 0.5, 0.8333, 0.4797], ["N", 0.5, 0.3333, 0.4797], ["N", 0.6667, 0.6667, 0.4797], ["N", 0.8333, 1.0, 0.4797], ["N", 0.6667, 0.1667, 0.4797], ["N", 0.8333, 0.5, 0.4797], ["N", 0.0, 0.8333, 0.4797], ["N", 1.0, 0.3333, 0.4797], ["Ga", 0.1667, 0.6667, 0.4374], ["Ga", 0.3333, 1.0, 0.4374], ["Ga", 0.1667, 0.1667, 0.4374], ["Ga", 0.3333, 0.5, 0.4374], ["Ga", 0.5, 0.8333, 0.4374], ["Ga", 0.5, 0.3333, 0.4374], ["Ga", 0.6667, 0.6667, 0.4374], ["Ga", 0.8333, 1.0, 0.4374], ["Ga", 0.6667, 0.1667, 0.4374], ["Ga", 0.8333, 0.5, 0.4374], ["Ga", 0.0, 0.8333, 0.4374], ["Ga", 1.0, 0.3333, 0.4374], ["N", 0.0, 0.5, 0.4236], ["N", 0.1667, 0.8333, 0.4236], ["N", 0.0, 0.0, 0.4236], ["N", 0.1667, 0.3333, 0.4236], ["N", 0.3333, 0.6667, 0.4236], ["N", 0.3333, 0.1667, 0.4236], ["N", 0.5, 0.5, 0.4236], ["N", 0.6667, 0.8333, 0.4236], ["N", 0.5, 0.0, 0.4236], ["N", 0.6667, 0.3333, 0.4236], ["N", 0.8333, 0.6667, 0.4236], ["N", 0.8333, 0.1667, 0.4236], ["Ga", 0.0, 0.5, 0.3814], ["Ga", 0.1667, 0.8333, 0.3814], ["Ga", 0.0, 0.0, 0.3814], ["Ga", 0.1667, 0.3333, 0.3814], ["Ga", 0.3333, 0.6667, 0.3814], ["Ga", 0.3333, 0.1667, 0.3814], ["Ga", 0.5, 0.5, 0.3814], ["Ga", 0.6667, 0.8333, 0.3814], ["Ga", 0.5, 0.0, 0.3814], ["Ga", 0.6667, 0.3333, 0.3814], ["Ga", 0.8333, 0.6667, 0.3814], ["Ga", 0.8333, 0.1667, 0.3814], ["N", 0.1667, 0.6667, 0.3676], ["N", 0.3333, 1.0, 0.3676], ["N", 0.1667, 0.1667, 0.3676], ["N", 0.3333, 0.5, 0.3676], ["N", 0.5, 0.8333, 0.3676], ["N", 0.5, 0.3333, 0.3676], ["N", 0.6667, 0.6667, 0.3676], ["N", 0.8333, 1.0, 0.3676], ["N", 0.6667, 0.1667, 0.3676], ["N", 0.8333, 0.5, 0.3676], ["N", 0.0, 0.8333, 0.3676], ["N", 1.0, 0.3333, 0.3676], ["H", 0.3333, 1.0, 0.3455], ["H", 0.1667, 0.1667, 0.3455], ["H", 0.3333, 0.5, 0.3455], ["H", 0.5, 0.8333, 0.3455], ["H", 0.6667, 0.6667, 0.3455], ["H", 0.6667, 0.1667, 0.3455], ["H", 0.8333, 0.5, 0.3455], ["H", 0.0, 0.8333, 0.3455], ["H", 1.0, 0.3333, 0.3455], ["Ga", 0.0025, 0.5023, 0.9995], ["Ga", 0.1655, 0.8322, 0.0013], ["Ga", 0.0003, 0.002, 0.0008], ["Ga", 0.1684, 0.3338, 0.0002], ["Ga", 0.3353, 0.6668, 0.998], ["Ga", 0.3314, 0.1618, 0.001], ["Ga", 0.5002, 0.498, 0.0007], ["Ga", 0.6659, 0.8311, 0.0007], ["Ga", 0.5001, 0.9951, 0.0011], ["Ga", 0.6713, 0.3312, 0.9994], ["Ga", 0.8316, 0.6671, 0.0006], ["Ga", 0.8344, 0.1668, 0.9991], ["N", 0.1699, 0.6667, 0.0133], ["N", 0.3342, 0.9961, 0.0145], ["N", 0.1675, 0.1682, 0.0146], ["N", 0.3346, 0.5006, 0.0133], ["N", 0.4991, 0.8273, 0.0146], ["N", 0.5021, 0.3304, 0.0126], ["N", 0.6664, 0.6652, 0.0144], ["N", 0.8317, 0.9995, 0.0135], ["N", 0.6673, 0.1632, 0.0138], ["N", 0.8355, 0.5022, 0.0136], ["N", 0.9978, 0.834, 0.0142], ["N", 0.0008, 0.3348, 0.0135], ["Ga", 0.1676, 0.6664, 0.0557], ["Ga", 0.3336, 0.9993, 0.0563], ["Ga", 0.1667, 0.1672, 0.0563], ["Ga", 0.3333, 0.5006, 0.0557], ["Ga", 0.4994, 0.8319, 0.0562], ["Ga", 0.5007, 0.3329, 0.0556], ["Ga", 0.6669, 0.6668, 0.0563], ["Ga", 0.8329, 0.0002, 0.0558], ["Ga", 0.667, 0.1661, 0.0558], ["Ga", 0.8339, 0.5005, 0.0558], ["Ga", 0.9994, 0.8335, 0.0562], ["Ga", 0.0, 0.3336, 0.0557], ["N", 0.0, 0.5, 0.0699], ["N", 0.1667, 0.8333, 0.0699], ["N", 0.0, 0.0, 0.0699], ["N", 0.1667, 0.3333, 0.0699], ["N", 0.3333, 0.6667, 0.0699], ["N", 0.3333, 0.1667, 0.0699], ["N", 0.5, 0.5, 0.0699], ["N", 0.6667, 0.8333, 0.0699], ["N", 0.5, 0.0, 0.0699], ["N", 0.6667, 0.3333, 0.0699], ["N", 0.8333, 0.6667, 0.0699], ["N", 0.8333, 0.1667, 0.0699], ["Ga", 0.0, 0.5, 0.1121], ["Ga", 0.1667, 0.8333, 0.1121], ["Ga", 0.0, 0.0, 0.1121], ["Ga", 0.1667, 0.3333, 0.1121], ["Ga", 0.3333, 0.6667, 0.1121], ["Ga", 0.3333, 0.1667, 0.1121], ["Ga", 0.5, 0.5, 0.1121], ["Ga", 0.6667, 0.8333, 0.1121], ["Ga", 0.5, 0.0, 0.1121], ["Ga", 0.6667, 0.3333, 0.1121], ["Ga", 0.8333, 0.6667, 0.1121], ["Ga", 0.8333, 0.1667, 0.1121], ["N", 0.1667, 0.6667, 0.1259], ["N", 0.3333, 1.0, 0.1259], ["N", 0.1667, 0.1667, 0.1259], ["N", 0.3333, 0.5, 0.1259], ["N", 0.5, 0.8333, 0.1259], ["N", 0.5, 0.3333, 0.1259], ["N", 0.6667, 0.6667, 0.1259], ["N", 0.8333, 1.0, 0.1259], ["N", 0.6667, 0.1667, 0.1259], ["N", 0.8333, 0.5, 0.1259], ["N", 0.0, 0.8333, 0.1259], ["N", 1.0, 0.3333, 0.1259], ["Ga", 0.1667, 0.6667, 0.1682], ["Ga", 0.3333, 1.0, 0.1682], ["Ga", 0.1667, 0.1667, 0.1682], ["Ga", 0.3333, 0.5, 0.1682], ["Ga", 0.5, 0.8333, 0.1682], ["Ga", 0.5, 0.3333, 0.1682], ["Ga", 0.6667, 0.6667, 0.1682], ["Ga", 0.8333, 1.0, 0.1682], ["Ga", 0.6667, 0.1667, 0.1682], ["Ga", 0.8333, 0.5, 0.1682], ["Ga", 0.0, 0.8333, 0.1682], ["Ga", 1.0, 0.3333, 0.1682], ["N", 0.0, 0.5, 0.182], ["N", 0.1667, 0.8333, 0.182], ["N", 0.0, 0.0, 0.182], ["N", 0.1667, 0.3333, 0.182], ["N", 0.3333, 0.6667, 0.182], ["N", 0.3333, 0.1667, 0.182], ["N", 0.5, 0.5, 0.182], ["N", 0.6667, 0.8333, 0.182], ["N", 0.5, 0.0, 0.182], ["N", 0.6667, 0.3333, 0.182], ["N", 0.8333, 0.6667, 0.182], ["N", 0.8333, 0.1667, 0.182], ["Ga", 0.0, 0.5, 0.2242], ["Ga", 0.1667, 0.8333, 0.2242], ["Ga", 0.0, 0.0, 0.2242], ["Ga", 0.1667, 0.3333, 0.2242], ["Ga", 0.3333, 0.6667, 0.2242], ["Ga", 0.3333, 0.1667, 0.2242], ["Ga", 0.5, 0.5, 0.2242], ["Ga", 0.6667, 0.8333, 0.2242], ["Ga", 0.5, 0.0, 0.2242], ["Ga", 0.6667, 0.3333, 0.2242], ["Ga", 0.8333, 0.6667, 0.2242], ["Ga", 0.8333, 0.1667, 0.2242], ["N", 0.1667, 0.6667, 0.238], ["N", 0.3333, 1.0, 0.238], ["N", 0.1667, 0.1667, 0.238], ["N", 0.3333, 0.5, 0.238], ["N", 0.5, 0.8333, 0.238], ["N", 0.5, 0.3333, 0.238], ["N", 0.6667, 0.6667, 0.238], ["N", 0.8333, 1.0, 0.238], ["N", 0.6667, 0.1667, 0.238], ["N", 0.8333, 0.5, 0.238], ["N", 0.0, 0.8333, 0.238], ["N", 1.0, 0.3333, 0.238], ["H", 0.3333, 1.0, 0.2601], ["H", 0.1667, 0.1667, 0.2601], ["H", 0.3333, 0.5, 0.2601], ["H", 0.5, 0.8333, 0.2601], ["H", 0.6667, 0.6667, 0.2601], ["H", 0.6667, 0.1667, 0.2601], ["H", 0.8333, 0.5, 0.2601], ["H", 0.0, 0.8333, 0.2601], ["H", 1.0, 0.3333, 0.2601], ["O", 0.5185, 0.5121, 0.961], ["Ta", 0.026, 0.1781, 0.9357], ["O", 0.6421, 0.0221, 0.7528], ["O", 0.9437, 0.0224, 0.8252], ["O", 0.7036, 0.3601, 0.6441], ["O", 0.2213, 0.1303, 0.8184], ["O", 0.8388, 0.0258, 0.6905], ["O", 0.72, 0.326, 0.9619], ["O", 0.0358, 0.9255, 0.865], ["O", 0.8012, 0.2496, 0.7994], ["O", 0.3076, 0.1744, 0.6475], ["O", 0.8151, 0.665, 0.9593], ["Ti", 0.2426, 0.2811, 0.8366], ["Ti", 0.9655, 0.0424, 0.8674], ["O", 0.61, 0.68, 0.8544], ["O", 0.1555, 0.7714, 0.8364], ["O", 0.039, 0.5032, 0.851], ["O", 0.0541, 0.8673, 0.801], ["Ta", 0.6687, 0.5202, 0.6715], ["Ta", 0.8689, 0.3896, 0.833], ["O", 0.5263, 0.3358, 0.6828], ["Ti", 0.1684, 0.92, 0.7398], ["O", 0.6377, 0.2323, 0.7423], ["Ti", 0.9387, 0.9497, 0.785], ["O", 0.6513, 0.8079, 0.9603], ["O", 0.8711, 0.2272, 0.8488], ["Ti", 0.9111, 0.5587, 0.7308], ["Ti", 0.3826, 0.5188, 0.7216], ["Ta", 0.7104, 0.6927, 0.7312], ["O", 0.6298, 0.93, 0.8134], ["O", 0.2787, 0.5479, 0.6963], ["O", 0.1953, 0.3772, 0.8115], ["Ta", 0.5175, 0.0451, 0.7287], ["O", 0.8771, 0.0741, 0.7822], ["O", 0.8473, 0.6541, 0.6465], ["O", 0.7657, 0.2616, 0.9045], ["O", 0.5808, 0.9689, 0.909], ["O", 0.5492, 0.703, 0.9133], ["O", 0.3661, 0.0839, 0.7074], ["Ti", 0.9529, 0.0658, 0.723], ["O", 0.0122, 0.5191, 0.959], ["O", 0.3277, 0.048, 0.8547], ["O", 0.6136, 0.5192, 0.9036], ["O", 0.8206, 0.1617, 0.6454], ["Ta", 0.6438, 0.9847, 0.6691], ["O", 0.7383, 0.4043, 0.856], ["O", 0.3461, 0.9514, 0.7509], ["O", 0.913, 0.5411, 0.8055], ["O", 0.3633, 0.8428, 0.8731], ["O", 0.3136, 0.4746, 0.9095], ["Ta", 0.1745, 0.9886, 0.9361], ["Ta", 0.2142, 0.6641, 0.866], ["O", 0.3092, 0.9764, 0.9154], ["Ti", 0.07, 0.6985, 0.7971], ["O", 0.0578, 0.7354, 0.7535], ["O", 0.6825, 0.1642, 0.6911], ["Ta", 0.4383, 0.038, 0.8823], ["Ti", 0.2741, 0.531, 0.7889], ["O", 0.1458, 0.333, 0.6458], ["O", 0.0076, 0.0257, 0.9612], ["O", 0.8935, 0.0816, 0.9045], ["O", 0.1961, 0.6412, 0.7923], ["Ti", 0.2027, 0.5063, 0.9315], ["O", 0.2766, 0.6229, 0.6423], ["Ti", 0.8083, 0.0845, 0.8195], ["O", 0.9853, 0.3312, 0.6856], ["Ti", 0.7285, 0.0841, 0.8854], ["O", 0.7653, 0.5776, 0.7487], ["Ta", 0.623, 0.7598, 0.8177], ["Ta", 0.3371, 0.211, 0.6874], ["O", 0.4596, 0.6307, 0.8012], ["Ti", 0.6398, 0.6366, 0.9383], ["Ti", 0.9982, 0.161, 0.6656], ["O", 0.1699, 0.3401, 0.9601], ["O", 0.5197, 0.2328, 0.8977], ["O", 0.8297, 0.6981, 0.6968], ["O", 0.0107, 0.8145, 0.9168], ["O", 0.9861, 0.4789, 0.6453], ["O", 0.341, 0.6644, 0.9568], ["O", 0.1383, 0.8206, 0.6451], ["O", 0.2647, 0.4781, 0.7533], ["O", 0.771, 0.7792, 0.7953], ["O", 0.6593, 0.8532, 0.646], ["Ti", 0.9669, 0.6692, 0.9386], ["O", 0.5246, 0.0059, 0.6443], ["O", 0.0305, 0.3494, 0.9199], ["Ti", 0.156, 0.4938, 0.6659], ["O", 0.0973, 0.8984, 0.703], ["O", 0.0522, 0.6345, 0.6966], ["O", 0.7675, 0.9742, 0.8597], ["O", 0.335, 0.5961, 0.8596], ["O", 0.0853, 0.0206, 0.7542], ["O", 0.5386, 0.6538, 0.7457], ["Ti", 0.7829, 0.2117, 0.758], ["Ti", 0.1546, 0.9515, 0.8359], ["O", 0.6057, 0.0957, 0.8607], ["O", 0.1712, 0.6246, 0.9054], ["O", 0.1095, 0.2181, 0.8639], ["O", 0.4085, 0.3904, 0.8581], ["O", 0.8515, 0.5076, 0.9173], ["O", 0.2956, 0.1133, 0.9634], ["O", 0.9946, 0.0335, 0.6425], ["O", 0.9083, 0.4223, 0.7481], ["O", 0.5044, 0.9525, 0.9631], ["O", 0.3432, 0.3435, 0.7151], ["Ta", 0.0134, 0.7517, 0.6754], ["O", 0.9177, 0.1938, 0.7358], ["Ti", 0.5174, 0.8342, 0.9397], ["Ti", 0.6838, 0.385, 0.8942], ["Ti", 0.8587, 0.3461, 0.9388], ["O", 0.1066, 0.1507, 0.6958], ["O", 0.5198, 0.9089, 0.7011], ["O", 0.1234, 0.8183, 0.9624], ["O", 0.8348, 0.8831, 0.7414], ["Ta", 0.8217, 0.3286, 0.6715], ["O", 0.5779, 0.5855, 0.6987], ["Ta", 0.4686, 0.55, 0.8808], ["O", 0.1458, 0.1259, 0.9157], ["O", 0.7945, 0.4526, 0.6959], ["O", 0.5591, 0.5234, 0.6423], ["O", 0.8701, 0.1872, 0.9594]]}, "definitions": "The barrier for holes is the channel's valence edge less the insulator's, and that for electrons is the insulator's conduction edge less the channel's. By our own rule, the glass's valence edge passes over one filled level for every 20 anions, which in oxides usually puts it 0.2 to 0.7 eV under the highest, and with nitrogen can put it further. Its conduction edge passes over up to as many empty levels that are spread over fewer than ten atoms.", "run_times": ["r²SCAN and HSE06 on the channel's crystal (4 atoms): 11 s on 16 vCPUs (Intel Xeon).", "melt, quench and vibrations of the glass with PET-MAD, 6 runs (96 atoms): 2,387 to 5,076 s each on 4 vCPUs (AMD EPYC).", "r²SCAN relaxation of the glass in the DFT code, 6 runs (96 atoms): 138 to 1,057 s each on 16 vCPUs (AMD EPYC, Intel Xeon).", "levels of the glass in the DFT code, once with HSE06 and twice with dielectric-dependent PBE0, 6 runs (96 atoms): 223 to 655 s each on 16 vCPUs (AMD EPYC, Intel Xeon).", "melt and quench of the insulator on the channel with PET-MAD, 10 runs (289 atoms): 790 to 1,932 s each on 16 vCPUs (AMD EPYC, Intel Xeon).", "r²SCAN relaxation of the stack in the DFT code, 10 runs (379 atoms): 419 to 1,369 s each on 16 vCPUs (AMD EPYC, Intel Xeon)."]}